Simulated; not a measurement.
{"material": "amorphous Co₆₅B₂₅Ta₁₀", "nominal_atomic_percent": {"B": 25.0, "Co": 65.0, "Ta": 10.0}, "how_its_cells_were_made": "The learned potential PET-OMat-S 1.0 cooled 4 melts of about 100 atoms (starting temperature 3500 to 4000 K) at 98 to 110 K/ps, with its pressure corrected to DFT's, to 45% of their starting temperature, and then to 300 K in a few ps. VASP, in r²SCAN at one k-point, with collinear spin from a ferromagnetic start, then relaxed each glass's atoms and volume at 0 K. So fast a quench leaves more disorder than a real glass has, and the composition may really crystallise or unmix.", "cell": "Number 1 of 4. One cell's values scatter about the glass's.", "atoms_in_the_cell": {"B": 25, "Co": 65, "Ta": 10}, "structure": {"method": "A learned potential's quench, relaxed in r²SCAN by VASP.", "cubic_cell_side_angstrom": 10.042, "positions_angstrom": {"B": [[9.42, 0.86, 9.01], [8.71, 4.38, 1.06], [4.29, 6.62, 1.56], [1.75, 2.3, 3.98], [7.72, 0.99, 9.56], [0.4, 1.85, 0.2], [8.3, 5.16, 7.17], [7.56, 3.42, 3.86], [6.4, 9.88, 9.21], [5.23, 0.24, 7.98], [8.05, 7.16, 2.45], [3.32, 1.41, 2.07], [8.34, 7.21, 9.33], [6.52, 3.06, 5.28], [4.26, 0.3, 4.64], [2.68, 0.26, 9.51], [4.85, 5.6, 4.78], [0.05, 1.76, 6.48], [0.96, 7.91, 0.83], [1.61, 5.16, 2.13], [9.24, 6.54, 3.73], [0.85, 7.99, 6.89], [2.81, 3.61, 4.63], [1.61, 7.16, 5.5], [4.08, 8.32, 1.87]], "Co": [[2.91, 5.51, 8.53], [2.94, 5.4, 5.59], [5.28, 8.26, 8.41], [9.41, 3.48, 7.45], [8.69, 2.77, 9.63], [1.77, 9.16, 5.48], [6.72, 5.13, 5.55], [2.58, 9.64, 1.49], [6.02, 1.89, 8.92], [9.13, 5.28, 9.15], [2.53, 2.12, 0.32], [6.59, 1.0, 1.2], [8.2, 0.2, 5.11], [6.62, 4.09, 9.71], [3.59, 5.31, 3.22], [0.4, 7.75, 8.84], [1.3, 3.84, 8.91], [9.82, 6.03, 1.85], [2.49, 0.4, 3.64], [6.87, 6.22, 8.2], [1.12, 6.1, 3.97], [4.82, 10.0, 2.65], [8.65, 1.57, 3.06], [4.2, 9.54, 6.48], [3.68, 1.45, 8.23], [8.5, 2.58, 5.38], [8.32, 9.2, 8.98], [2.83, 3.6, 7.23], [5.75, 6.98, 3.19], [9.69, 7.99, 5.19], [9.85, 9.81, 7.04], [6.41, 1.6, 3.76], [4.32, 3.6, 9.12], [3.2, 4.87, 0.81], [4.58, 0.16, 0.14], [9.05, 5.25, 5.31], [5.39, 7.18, 5.9], [1.08, 1.66, 8.26], [7.73, 5.28, 3.1], [6.85, 3.54, 7.34], [2.06, 9.5, 7.85], [4.81, 2.7, 1.41], [1.23, 5.99, 0.01], [5.62, 4.03, 3.6], [4.1, 2.18, 3.89], [5.89, 9.21, 4.73], [0.91, 1.5, 2.17], [7.54, 6.03, 0.77], [2.5, 3.34, 2.47], [7.57, 7.35, 4.67], [0.93, 3.42, 5.57], [0.82, 9.78, 9.99], [7.25, 3.21, 1.86], [0.56, 3.73, 0.97], [5.53, 5.02, 1.55], [8.07, 1.36, 7.5], [4.65, 3.57, 5.77], [5.02, 6.07, 9.59], [9.0, 8.17, 0.97], [2.3, 7.06, 2.05], [8.97, 0.56, 1.06], [4.91, 5.23, 7.35], [5.79, 1.39, 6.23], [8.78, 7.19, 7.27], [0.33, 0.99, 4.67]], "Ta": [[0.77, 5.59, 7.04], [7.02, 9.0, 6.88], [2.58, 1.42, 6.02], [7.49, 9.36, 2.89], [3.12, 7.83, 9.83], [9.92, 3.79, 3.35], [3.17, 7.43, 7.11], [6.17, 8.12, 0.74], [3.47, 7.89, 4.16], [0.55, 8.82, 2.98]]}}, "density": {"method": "The volume that VASP's r²SCAN gave after the learned potential's quench.", "known_error": "Against 31 measured amorphous metals it was 3% high on average, and its root-mean-square error in a change was 9%.", "g_per_cm3": 9.69}}